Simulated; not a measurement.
{"formula": "Mg2ZrAg", "space_group": "P4/mmm", "property": "magnetic moments under pressure", "method": {"name": "r²SCAN, from cells of slightly less and more volume with the shape and atoms relaxed, at 0 K", "program": "dft", "known_error": "In our tests of r²SCAN on three strongly magnetic metals, the net moment's fall with pressure was within 12% of the measured one in two of them, but three times too small in YFe₂, and in 29 crystals whose d ln m/d ln V was 1 or more, another meta-GGA found no magnetic order in half, and typically differed by a factor of two in the rest."}, "notes": ["The remaining notes are on the crystal's structure and ground state.", "r²SCAN can give a metal moments that are too large, or that the real one lacks, and can choose the wrong order."], "caution": "The crystal's structure or ground state is in some doubt; see the notes after the results.", "values": {"log_moment_slope_with_log_volume": 1.42, "hydrostatic_bulk_modulus_GPa": 69.1}, "structure": {"cell": {"a": 3.103, "c": 8.431}, "sites": [["Mg", "2g", 0, 0, 0.2792], ["Zr", "1c", 0.5, 0.5, 0], ["Ag", "1d", 0.5, 0.5, 0.5]], "relaxed_in": "r²SCAN", "starting_structure": "a calculated one from the Alexandria database"}, "ground_state": {"method": "r²SCAN", "program": "dft", "energy_above_hull_meV_per_atom": 51, "magnetic_order": "antiferromagnetic", "kind_of_order_is_decided_in_this_method": false}, "notes_on_the_results": {"notes": ["With 2% less and more volume (steps of 0.02 in ln V), and the shape and atoms relaxed, in the same magnetic order, the pressure changes by +1.44 and −1.33 GPa, which is a bulk modulus of 69.1 GPa. Each 1% of volume changes a by 0.32% and c by 0.36%.", "The integral of the spin density's size, which is 0.19 μB per atom, changes by −2.85% when squeezed and by +2.81% when stretched, so d ln m/d ln V is 1.42.", "The remaining notes are on the crystal's structure and ground state.", "The magnetic order is undecided, since the lowest states are too close to rank with confidence.", "In its magnetic order, a distortion shifts atoms by up to 0.03 Å, which is averaged out in the structure that is given."]}, "run_times": {"this_property": ["r²SCAN relaxation in a fixed cell, 6 runs (16 atoms, 256 k-points, spin-polarised): from 21 s (1 step) to 3.7 min (4 steps) on 16 vCPUs (Intel Xeon), summing to 9.2 min."]}}